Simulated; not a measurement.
{"formula": "Ca3Mg3Ga8", "space_group": "Immm", "property": "electric field gradients and quadrupole couplings", "method": {"name": "r²SCAN", "program": "dft", "known_error": "In our tests on 74 crystals, 83 quadrupole couplings of various elements lay typically 10% from the measured ones, and within 25% four times in five, though small ones can be far off."}, "notes": ["The gradients are for atoms at rest. Vzz is the tensor's principal value of largest size. A coupling is the size of eQVzz/h, for the isotope's tabulated quadrupole moment Q (Stone, IAEA, INDC(NDS)-0833, 2021). A site's number counts its element's sites in the structure's order."], "caution": "Some of these results are doubtful; see the notes after them.", "values": {"sites": {"Ca1": {"Vzz_1e21_V_per_m2": 0.42, "asymmetry": 0.52, "isotope": "43Ca", "quadrupole_coupling_size_MHz": 0.417, "highest_NQR_line_MHz": 0.087}, "Ca2": {"Vzz_1e21_V_per_m2": 0.89, "asymmetry": 0.97, "isotope": "43Ca", "quadrupole_coupling_size_MHz": 0.874, "highest_NQR_line_MHz": 0.168}, "Mg1": {"Vzz_1e21_V_per_m2": 0.16, "asymmetry": 0.53, "isotope": "25Mg", "quadrupole_coupling_size_MHz": 0.791, "highest_NQR_line_MHz": 0.226}, "Mg2": {"Vzz_1e21_V_per_m2": 0.41, "asymmetry": 0.66, "isotope": "25Mg", "quadrupole_coupling_size_MHz": 1.98, "highest_NQR_line_MHz": 0.555}, "Ga1": {"Vzz_1e21_V_per_m2": 4.66, "asymmetry": 0.73, "Vzz_axis": "along c", "isotope": "69Ga", "quadrupole_coupling_size_MHz": 19.3, "highest_NQR_line_MHz": 10.5}, "Ga2": {"Vzz_1e21_V_per_m2": 2.19, "asymmetry": 0.54, "Vzz_axis": "towards a neighbouring Ga", "isotope": "69Ga", "quadrupole_coupling_size_MHz": 9.04, "highest_NQR_line_MHz": 4.74}}}, "structure": {"cell": {"a": 4.342, "b": 9.833, "c": 13.477}, "sites": [["Ca", "2a", 0, 0, 0], ["Ca", "4i", 0, 0, 0.2984], ["Mg", "2d", 0.5, 0, 0.5], ["Mg", "4h", 0, 0.2075, 0.5], ["Ga", "8l", 0, 0.2745, 0.1472], ["Ga", "8l", 0, 0.37, 0.3354]], "relaxed_in": "r²SCAN", "starting_structure": "a calculated one from the Alexandria database"}, "ground_state": {"method": "r²SCAN", "program": "dft", "energy_above_hull_meV_per_atom": 17, "magnetic_order": "none"}, "notes_on_the_results": {"notes": ["At Ga2, a coarser mesh of k-points changes the gradient by 8%.", "By Löwdin's projections, Ga1's p orbital along the axis of Vzz holds 0.80 electrons, and the two across it 0.87 each on average; Ga2's p orbital along the axis of Vzz holds 0.80 electrons, and the two across it 0.82 each on average. These counts move charge from anions to cations, so they compare only between sites with like neighbours, and to about 0.03 electron. In our tests an imbalance of under 0.2 electron followed the gradient poorly.", "At Ca1, Ca2, Mg1 and Mg2, a coarser mesh of k-points may change the gradient by up to a quarter, or by 0.04 × 10²¹ V/m² where it is small.", "Where the asymmetry is near 1, Vzz's sign and axis say little."]}, "run_times": {"this_property": ["r²SCAN single point with electric field gradients, 2 runs (14 atoms): 12 s (324 k-points) and 19 s (675 k-points) on 16 vCPUs (AMD EPYC).", "r²SCAN single point (14 atoms, 324 k-points): 17 s on 16 vCPUs (AMD EPYC).", "Together these used 13 vCPU-minutes."]}}